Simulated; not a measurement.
{"formula": "HfMn4Ga", "space_group": "F-43m", "property": "magnetic ordering temperature, exchange couplings and magnons", "method": {"name": "r²SCAN linear response, with a classical Monte Carlo", "program": "The DFT code and UppASD 6.0.2"}, "notes": ["The spins are turned slightly, with all the electrons free to relax, and the energy is mapped on E = −Σ J e·e over pairs of unit vectors, so a positive J favours parallel spins.", "The model leaves out anisotropy, which can hold a collinear order against a small gain.", "The Curie–Weiss temperature is much rougher than an ordering temperature, and can have the wrong sign where couplings compete.", "A coupling's neighbours are the number of such pairs that an atom of its first site has, on average.", "The values leave out spin–orbit coupling.", "The remaining notes are on the crystal's structure and ground state.", "r²SCAN can give a metal moments that are too large, or that the real one lacks, and can choose the wrong order."], "caution": "Some of these results are doubtful; see the notes after them.", "structure": {"cell": {"a": 7.013}, "sites": [["Hf", "4a", 0, 0, 0], ["Mn", "16e", 0.6234, 0.6234, 0.6234], ["Ga", "4c", 0.25, 0.25, 0.25]], "relaxed_in": "r²SCAN", "starting_structure": "a calculated one from the Alexandria database"}, "values": {"neel_temperature_K": null, "mean_field_temperature_K": null, "curie_weiss_temperature_K": -1540, "model_keeps_the_order": false, "magnon_bandwidth_meV": null, "mean_spins_with_what_they_induce_μB": {"Mn": 2.53}, "chief_couplings": [{"pair": "Mn–Mn", "distance_Å": 2.45, "neighbours": 3, "spins": "67% opposed", "J_meV": -118.4}, {"pair": "Mn–Mn", "distance_Å": 2.51, "neighbours": 1, "spins": "parallel", "J_meV": -45.0}, {"pair": "Mn–Mn", "distance_Å": 2.51, "neighbours": 2, "spins": "parallel", "J_meV": 16.8}, {"pair": "Mn–Mn", "distance_Å": 4.29, "neighbours": 4, "spins": "opposed", "J_meV": -9.8}, {"pair": "Mn–Mn", "distance_Å": 4.29, "neighbours": 8, "spins": "half opposed", "J_meV": -1.3}, {"pair": "Mn–Mn", "distance_Å": 4.96, "neighbours": 12, "spins": "67% opposed", "J_meV": {"from": -10.3, "to": 8.4}}, {"pair": "Mn–Mn", "distance_Å": 5.56, "neighbours": 4, "spins": "half opposed", "J_meV": 5.4}, {"pair": "Mn–Mn", "distance_Å": 5.56, "neighbours": 2, "spins": "opposed", "J_meV": -0.8}, {"pair": "Mn–Mn", "distance_Å": 7.41, "neighbours": 1, "spins": "parallel", "J_meV": 21.4}, {"pair": "Mn–Mn", "distance_Å": 7.41, "neighbours": 2, "spins": "parallel", "J_meV": 6.5}, {"pair": "Mn–Mn", "distance_Å": 9.92, "neighbours": 2, "spins": "parallel", "J_meV": -8.9}, {"pair": "Mn–Mn", "distance_Å": 9.92, "neighbours": 10, "spins": "parallel", "J_meV": -0.1}]}, "ground_state": {"method": "r²SCAN", "program": "dft", "energy_above_hull_meV_per_atom": 126, "magnetic_order": "antiferromagnetic"}, "notes_on_the_results": {"notes": ["In this calculation it is a metal.", "All of one atom's couplings add up to: Mn +188 meV. In such a sum each counts as positive where it favours this order. The model fades them out between 12 and 24 Å, and each sum is of the faded ones, though the chief couplings are given whole. Pairs that the crystal's symmetry relates have different couplings in this order, which no Heisenberg model on a rigid lattice would give. One cause may be that the order strains the cell, so that the pairs' lengths differ from those listed by up to 0.06 Å. The couplings are therefore averaged, and then add up to: Mn +172 meV. In the model, parallel spins lie 285 meV per spin above this order, with the structure held.", "In the model this order is stable against every small turn, so no spiral, canting or other order lies lower. That is for the averaged couplings. With those that were calculated, a small turn lowers this order's energy markedly, so a canted state or another order may lie lower.", "In a classical Monte Carlo (UppASD) it orders at 158 K, against 666 K in mean field. Couplings that oppose this order cancel 63% of those that favour it. The Monte Carlo's figure is sensitive to errors in that share.", "Magnons, by UppASD's linear spin-wave theory without anisotropy: their band is 209 meV wide, and long waves travel at 48 km/s in the fastest direction. The long waves' speed in the slowest direction couldn't be settled. But the long waves depend too much on distant couplings for that to be given as a value. The higher magnons would be broadened by the electrons' spin flips.", "Since the couplings that were calculated leave this order far from stable, neither its ordering temperatures nor its magnons count as values.", "The response is on a k-mesh of 500 points, with a smearing of 0.1 eV.", "A metal's distant couplings converge slowly. In our test on 142 metals of up to 16 atoms, by the force theorem, a k-mesh 1.5 times as fine, with the couplings faded out by 36 Å, changed the mean-field temperature by a median 1%. It changed those stiffnesses and magnon speeds that we would give as values by a median 3%, and one in ten by over 14%, and it reversed the order's stability against small turns in 9 of the metals.", "The remaining notes are on the crystal's structure and ground state.", "In its magnetic order, a distortion strains the crystal by up to 0.9% and shifts atoms by up to 0.03 Å, which is averaged out in the structure that is given."]}, "run_times": {"this_property": ["r²SCAN single point (12 atoms, 96 k-points, spin-polarised, light settings): 17 s on 4 vCPUs (AMD EPYC).", "r²SCAN single point with exchange couplings (12 atoms, 500 k-points, spin-polarised): 19 min on 16 vCPUs (Intel Xeon).", "UppASD, classical Heisenberg Monte Carlo temperature scan with the model's ground state and spin waves (8 spins and 10,768 couplings per cell, supercells of some thousands of spins): 10 min on 4 vCPUs (Intel Xeon).", "Together these used 5.8 vCPU-hours."]}}